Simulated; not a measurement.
{"formula": "NdCuS2", "space_group": "P2_1/c", "property": "relaxed structure and formation energy", "method": {"name": "r²SCAN", "program": "our DFT code", "known_error": "On compounds of trivalent lanthanides with 4f in the core in our tests, it missed measured volumes by 1.5% and five formation enthalpies by 0.1 eV per atom on average. Its competing phases and elements may have used any of our builds. Put on one zero, their energies agreed within 0.13 meV per atom in nine of ten, but about one magnetic run in fifty ended in another state."}, "notes": ["A learned potential took the relaxation's first steps, and DFT finished it. No distortion of lower symmetry was looked for, except any that an order of spins or orbitals brings, so the crystal may be unstable against one.", "The hull is built from a list of measured and predicted phases of these elements, in the same method. Most of those were relaxed by a learned potential and then loosely by DFT, which in a few left the potential's cell as it was.", "A label such as S1 counts that element's sites, in the structure's order.", "The formation energy is relative to double hcp Nd, fcc Cu and orthorhombic S₈.", "Nd is calculated as trivalent, with its 4f electrons held in the core, so their moment and levels are left out. Its PAW file is pslibrary's, regenerated with an added f projector that was set by agreement with VASP.", "Holding 4f in the core leaves false steps in formation energy from one lanthanide to the next. The energy above the hull mostly cancels these steps. A frozen 4f shell overstates the lanthanides' contraction. In our r²SCAN tests against measured cells, insulators' volumes were typically 2% too large with Pr or Nd and 1 to 2% too small with Dy to Tm, against 0.5% too large with Y, La or Lu.", "r²SCAN puts Cu's and Ag's filled d levels too high, so such a compound's gap is typically 0.6 to 1.1 eV too narrow, and can close."], "values": {"formation_energy_eV_per_atom": -1.611, "energy_above_hull_meV_per_atom": 0, "band_gap_eV": 1.38, "gap_is_direct": true, "least_direct_gap_eV": 1.38, "density_g_per_cm3": 5.66, "volume_Å3_per_atom": 19.93, "magnetic_order_without_4f_moments": "none", "dimensions_of_bonding": 3, "is_polar": false, "nearest_neighbours_Å": {"Cu–S": 2.32, "Nd–S": 2.83}, "neighbours": {"Nd": "7 S at 2.83 to 3.10 Å and 3 Cu (1 at 3.29, 1 at 3.31 and 1 at 3.39 Å)", "Cu": "4 S at 2.32 to 2.49 Å, 1 Cu at 2.57 Å and 3 Nd (1 at 3.29, 1 at 3.31 and 1 at 3.39 Å) [CuS₄ tetrahedron, angles 101 to 117°]", "S1": "1 Cu at 2.32 Å and 4 Nd at 2.83 to 2.90 Å", "S2": "3 Cu (1 at 2.34, 1 at 2.39 and 1 at 2.49 Å) and 3 Nd (1 at 2.87, 1 at 2.88 and 1 at 3.10 Å)"}, "lowest_mixture_of_other_formulas": [{"formula": "Nd2S3", "space_group": "Pnma", "share_of_atoms": 0.625, "formation_energy_eV_per_atom": -2.39, "structure_is_from": "the Materials Project"}, {"formula": "Cu3S2", "space_group": "P-42_1m", "share_of_atoms": 0.312, "formation_energy_eV_per_atom": -0.267, "structure_is_by_analogy": true}, {"formula": "Cu", "share_of_atoms": 0.062}], "energy_above_that_mixture_meV_per_atom": -34}, "measured": ["Measured at an unlisted temperature: a = 6.529 Å, b = 7.186 Å, c = 6.837 Å and β = 98.54° (Zeitschrift für Naturforschung B 60, 917, 2005; COD 7222565). The relaxed volume is 0.5% larger. In the measured cell, the relaxed fractional coordinates put every atom within 0.09 Å of its measured place.", "Measured: volume 19.83 Å³/atom (diffraction)."], "structure": {"cell": {"a": 6.522, "b": 7.19, "c": 6.863, "beta": 97.74}, "sites": [["Nd", "4e", 0.191, 0.0514, 0.3013], ["Cu", "4e", 0.4232, 0.6594, 0.4465], ["S", "4e", 0.0861, 0.7256, 0.4983], ["S", "4e", 0.4128, 0.1154, 0.7239]], "relaxed_in": "r²SCAN", "before_relaxation": {"source": "a measured one from the Crystallography Open Database", "space_group": "P2_1/c", "cell": {"a": 6.529, "b": 7.186, "c": 6.837, "beta": 98.54}, "sites": [["Nd", "4e", 0.1926, 0.0521, 0.3025], ["Cu", "4e", 0.4128, 0.656, 0.4377], ["S", "4e", 0.0812, 0.728, 0.5007], ["S", "4e", 0.4115, 0.1159, 0.7191]]}}, "notes_on_the_results": {"notes": ["Through its 7 S, Nd shares edges with 7 Nd and 4 Cu, and corners with 4 Nd and 5 Cu. Through its 4 S, Cu shares edges with 4 Nd and 1 Cu, and corners with 5 Nd and 4 Cu (Cu–S–Cu 102 to 151°).", "Learned potentials relaxed some other structures of this formula and put them higher, and DFT didn't calculate them, so one may still be lower. The nearest are in space groups Pnma and P2_12_12_1, and are estimated to lie about 55 and 55 meV per atom higher.", "The relaxed crystal is itself among the listed phases, one from the Materials Project, and the Materials Project or the COD lists a sample in its space group.", "No moments survive from a start with parallel spins.", "The band gap is direct, at Γ."]}, "run_times": {"relaxation_and_ground_state": ["The learned potential PET-OMat, first guess at the structure, which DFT may not use (16 atoms): 9 s on 4 vCPUs (Intel Xeon).", "Our DFT code, r²SCAN single point (16 atoms, 36 k-points, spin-polarised): 17 s on 4 vCPUs (AMD EPYC).", "Our DFT code, r²SCAN single point (16 atoms, 126 k-points): 9 s on 16 vCPUs (AMD EPYC).", "Our DFT code, r²SCAN relaxation (16 atoms, 36 k-points, 6 steps): 9 s on 16 vCPUs (AMD EPYC).", "Our DFT code, r²SCAN single point with band energies (16 atoms, 36 k-points, bands at 88 k-points): 11 s on 16 vCPUs (AMD EPYC).", "Our DFT code, r²SCAN single point with band energies (16 atoms, 36 k-points, bands at 5 k-points): 11 s on 4 vCPUs (AMD EPYC).", "Together these used 10 vCPU-minutes."]}}